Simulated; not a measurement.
{"formula": "CaGa2As2", "space_group": "R-3m", "property": "elastic stiffness", "method": {"name": "r²SCAN, from the stresses under strains of about 1% with the atoms relaxed, at 0 K", "program": "dft", "known_error": "In our tests of r²SCAN on semiconductors and insulators without moments, the bulk modulus was typically 6% from the measured one (167 crystals), and the shear modulus 4%, mostly too high (57)."}, "notes": ["The constants are the independent ones, in Voigt's notation, with x along a and y in the plane of a and b.", "The first three moduli are a polycrystal's, as Hill's means of Reuss's and Voigt's bounds, and they give the sound speeds and the Debye temperature. The hydrostatic bulk modulus is a single crystal's, in the limit of zero pressure. The minimum conductivity is Cahill's estimate of what vibrations alone would carry in the same solid fully disordered, at high temperature, and isn't the crystal's.", "An elastically stable crystal can still have unstable vibrations."], "caution": "The crystal's structure or ground state is in some doubt; see the notes after the results.", "values": {"bulk_modulus_GPa": 61.9, "shear_modulus_GPa": 44.1, "young_modulus_GPa": 107, "poisson_ratio": 0.21, "elastically_stable": true, "elastic_constants_GPa": {"C11": 130, "C12": 28.3, "C13": 32.4, "C33": 111, "C44": 43.8, "C14": 15.7}, "density_g_per_cm3": 4.77, "hydrostatic_bulk_modulus_GPa": 61.8, "bulk_modulus_bounds_GPa": [61.8, 62.0], "shear_modulus_bounds_GPa": [41.9, 46.3], "universal_anisotropy_index": 0.53, "bulk_over_shear_modulus": 1.4, "young_moduli_along_x_y_z_GPa": [110, 110, 98.2], "linear_compressibilities_along_x_y_z_per_TPa": [5.07, 5.07, 6.03], "longitudinal_sound_speed_km_per_s": 5.03, "transverse_sound_speed_km_per_s": 3.04, "mean_sound_speed_km_per_s": 3.36, "debye_temperature_K": 352, "minimum_lattice_thermal_conductivity_W_per_m_K": 0.77}, "measured": ["Measured on CaGa2As2 (trigonal): density 4.793 g/cm³ (200 K, calculated from X-ray cell)."], "structure": {"cell": {"a": 3.987, "c": 24.966}, "sites": [["Ca", "3a", 0, 0, 0], ["Ga", "6c", 0, 0, 0.4513], ["As", "6c", 0, 0, 0.2564]], "relaxed_in": "r²SCAN", "starting_structure": "a calculated one from the Materials Project"}, "ground_state": {"method": "r²SCAN", "program": "dft", "energy_above_hull_meV_per_atom": 0, "magnetic_order": "none"}, "notes_on_the_results": {"notes": ["The remaining notes are on the crystal's structure and ground state.", "In r²SCAN, a gap as narrow as this crystal's is often half the real one, or less."]}, "run_times": {"this_property": ["r²SCAN relaxation in a fixed cell for the elastic constants, 4 runs (5 atoms, 17×17×17 k-mesh): from 63 s (3 steps) to 2.9 min (5 steps) on 16 vCPUs, summing to 7.2 min."]}}